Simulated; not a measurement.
{"formula": "Ce2Sb", "space_group": "I4/mmm", "property": "relaxed structure and formation energy", "method": {"name": "r²SCAN+rVV10", "program": "dft", "known_error": "On compounds with a large volume per atom in our tests, it missed measured formation enthalpies by 0.06 eV per atom and volumes by 1.7% on average."}, "notes": ["A learned potential took the relaxation's first steps, and DFT finished it. No distortion of lower symmetry was looked for, except any that an order of spins or orbitals brings, so the crystal may be unstable against one.", "The hull is built from a list of measured and predicted phases of these elements, in the same method. Most of those were relaxed by a learned potential and then loosely by DFT, which in a few left the potential's cell as it was.", "The states at the Fermi level are averaged over about 0.1 eV.", "A label such as Ce1 counts that element's sites, in the structure's order.", "The formation energy is relative to fcc Ce and rhombohedral Sb.", "Our list of phases has no other structure of this formula, so none was compared.", "r²SCAN leaves the 4f electron of trivalent Ce at the Fermi level, which can make an insulator a metal. A partly filled 4f shell has several states in r²SCAN, and a calculation can end in one that is up to 0.1 eV per atom above the lowest.", "r²SCAN+rVV10 can give a metal moments that are too large, or that the real one lacks, and can choose the wrong order.", "The moment on Ce is the spin alone, without the orbital moment, which opposes the spin and is usually larger."], "values": {"formation_energy_eV_per_atom": -0.957, "energy_above_hull_meV_per_atom": 0, "cohesive_energy_eV_per_atom": 4.79, "band_gap_eV": 0.0, "states_at_fermi_level_per_eV_per_atom": 1.3, "unenhanced_sommerfeld_coefficient_mJ_per_K2_per_mol_of_atoms": 3.06, "density_g_per_cm3": 7.34, "volume_Å3_per_atom": 30.31, "magnetic_order": "ferrimagnetic", "kind_of_order_is_decided_in_this_method": true, "net_moment_μB_per_formula_unit": 0.14, "dimensions_of_bonding": 3, "is_polar": false, "nearest_neighbours_Å": {"Ce–Ce": 3.17, "Ce–Sb": 3.27}, "neighbours": {"Ce1": "8 Ce (4 at 3.17 and 4 at 3.96 Å) and 4 Sb at 3.33 Å", "Ce2": "5 Sb (4 at 3.27 and 1 at 3.33 Å) and 8 Ce (4 at 3.96 and 4 at 4.06 Å)", "Sb": "9 Ce (4 at 3.27 and 5 at 3.33 Å)"}, "lowest_mixture_of_other_formulas": [{"formula": "Ce4Sb3", "space_group": "I-43d", "share_of_atoms": 0.778, "formation_energy_eV_per_atom": -1.215, "structure_is_from": "the Materials Project"}, {"formula": "Ce", "share_of_atoms": 0.222}], "energy_above_that_mixture_meV_per_atom": -12}, "measured": ["Measured at an unlisted temperature: a = 4.538 Å and c = 17.861 Å (Zeitschrift für Kristallographie - New Crystal Structures 217, 21, 2002; COD 8100588). The relaxed volume is 1.1% smaller. In the measured cell, the relaxed fractional coordinates put every atom within 0.03 Å of its measured place.", "The measured magnetic order is antiferromagnetic, by magnetic susceptibility, on a single crystal, at low temperature (Wu et al., arXiv:1902.07552, 2019).", "The measured Néel temperature is about 8.2 K, by resistivity, on a single crystal (Wu et al., arXiv:1902.07552, 2019).", "The measured direction of the moments is along c, by magnetic susceptibility, on a single crystal (Wu et al., arXiv:1902.07552, 2019).", "A real order can be non-collinear, or repeat over a longer distance than any of the few arrangements that are calculated.", "Measured: volume 30.65 Å³/atom (293 K, diffraction)."], "structure": {"cell": {"a": 4.482, "c": 18.111}, "sites": [["Ce", "4c", 0, 0.5, 0], ["Ce", "4e", 0, 0, 0.18], ["Sb", "4e", 0, 0, 0.3637]], "relaxed_in": "r²SCAN+rVV10", "before_relaxation": {"source": "a measured one from the Crystallography Open Database", "space_group": "I4/mmm", "cell": {"a": 4.538, "c": 17.861}, "sites": [["Ce", "4c", 0, 0.5, 0], ["Ce", "4e", 0, 0, 0.179], ["Sb", "4e", 0, 0, 0.3625]]}}, "notes_on_the_results": {"notes": ["The relaxed crystal is itself among the listed phases, one from the Materials Project, and the Materials Project or the COD lists a sample in its space group.", "Its bands and formation energy have no values with spin–orbit coupling, since the run with it ended with other moments than the run without, which may or may not be the coupling's doing. Those runs have no gap, with the coupling or without it."]}, "run_times": {"relaxation_and_ground_state": ["r²SCAN+rVV10 single point, 9 runs (6 atoms): from 16 s (243 k-points, light settings) to 2.1 min (243 k-points, spin-polarised, light settings) on 4 vCPUs (AMD EPYC), summing to 10 min.", "r²SCAN+rVV10 single point, 8 runs (spin-polarised, light settings): from 40 s (12 atoms, 196 k-points) to 3.9 min (12 atoms, 288 k-points) on 16 vCPUs (AMD EPYC), summing to 15 min.", "r²SCAN+rVV10 relaxation, 2 runs (6 atoms, spin-polarised): 98 s (512 k-points, 5 steps) and 1.8 min (243 k-points, 7 steps) on 16 vCPUs (AMD EPYC).", "r²SCAN+rVV10 single point with band energies (6 atoms, 512 k-points, bands at 127 k-points, spin-polarised): 66 s on 16 vCPUs (AMD EPYC).", "r²SCAN+rVV10 single point with density of states (6 atoms, 147 k-points, 1,176-point k-mesh for the density of states, spin-polarised): 31 s on 16 vCPUs (AMD EPYC).", "r²SCAN+rVV10+SOC single point with density of states (6 atoms, 147 k-points, 1,176-point k-mesh for the density of states): 4.3 min on 16 vCPUs (AMD EPYC).", "Together these used 7.2 vCPU-hours."]}}